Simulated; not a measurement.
{"formula": "C6H4N2O7U", "space_group": "C2", "property": "Bader charges", "method": {"name": "r²SCAN+rVV10, with Bader's analysis of the density", "program": "our DFT code", "known_error": "In our tests on over 100 crystals, our DFT code's and VASP's mean charges of an element differed by 0.01 e in the median, and by about 0.3 e at most, in perchlorates, where our DFT code's match a calculation with all the electrons."}, "notes": ["Sites are numbered by element in the order of the structure's list, and are given only where an element's atoms differ by 0.05 e or more.", "A Bader charge is not an oxidation state: in a salt it's usually smaller, and in an alloy it also counts how the atoms share the space.", "Our own script averages the atoms' charges, and gives any maximum of the density on a bond between two like atoms of a non-metal or metalloid to those atoms.", "The values leave out spin–orbit coupling.", "The remaining notes are on the crystal's structure and ground state.", "Another structure of this formula may hold other molecules, as an isomer does, and then isn't a form of the same compound.", "Where empty 5f levels set the gap, that in r²SCAN+rVV10 can be far narrower than a hybrid functional's, and we haven't tested it against measurement.", "With spin–orbit coupling a gap in r²SCAN+rVV10 is usually too narrow, so it needn't be nearer the real one than the gap without."], "caution": "The crystal's structure or ground state is in some doubt; see the notes after the results.", "structure": {"cell": {"a": 9.095, "b": 11.585, "c": 9.787, "beta": 102.59}, "sites": [["U", "4c", 0.2278, -0.001, 0.3372], ["C", "4c", 0.1699, 0.7157, 0.8358], ["C", "4c", 0.1817, 0.7729, 0.5308], ["C", "4c", 0.2016, 0.5405, 0.2881], ["C", "4c", 0.2077, 0.5151, 0.1501], ["C", "4c", 0.2172, 0.8311, 0.7866], ["C", "4c", 0.223, 0.8565, 0.6487], ["O", "4c", 0.0433, 0.0453, 0.342], ["O", "4c", 0.0507, 0.7121, 0.8764], ["O", "4c", 0.0873, 0.4499, 0.66], ["O", "4c", 0.1392, 0.8881, 0.1297], ["O", "4c", 0.1626, 0.8134, 0.409], ["O", "4c", 0.1646, 0.6681, 0.5555], ["O", "4c", 0.2384, 0.1321, 0.1609], ["N", "4c", 0.2407, 0.4623, 0.3885], ["N", "4c", 0.2474, 0.9125, 0.8859], ["H", "4c", 0.0683, 0.8223, 0.1229], ["H", "4c", 0.1809, 0.8928, 0.0443], ["H", "4c", 0.1672, 0.6249, 0.3166], ["H", "4c", 0.1774, 0.5794, 0.0682]], "relaxed_in": "r²SCAN+rVV10", "starting_structure": "a measured one from the Crystallography Open Database"}, "values": {"mean_charges_e": {"U": 3.11, "C": 0.98, "O": -1.15, "N": -1.28, "H": 0.4}, "charges_of_unlike_sites_e": {"C1": 1.8, "C2": 1.75, "C3": 0.6, "C4": 0.59, "C5": 0.57, "C6": 0.57, "O1": -0.91, "O2": -1.23, "O3": -0.9, "O4": -1.28, "O5": -1.23, "O6": -1.25, "O7": -1.24, "H1": 0.66, "H2": 0.64, "H3": 0.16, "H4": 0.15}, "mean_basin_volumes_Å3": {"U": 14.8, "C": 7.5, "O": 16.7, "N": 14.1, "H": 3.5}}, "ground_state": {"method": "r²SCAN+rVV10", "program": "our DFT code", "energy_above_hull_meV_per_atom": 192, "magnetic_order": "none"}, "notes_on_the_results": {"notes": ["The basins leave out 13% of the cell, where the density is under 0.001 electrons per bohr³.", "The remaining notes are on the crystal's structure and ground state.", "Another structure of this formula, a measured one (COD 4503522) in space group P2_12_12_1, lies 25 meV per atom below the crystal."]}, "run_times": {"this_property": ["Our DFT code, r²SCAN+rVV10 single point with Bader charges (40 atoms, 100 k-points): 45 s on 16 vCPUs (AMD EPYC)."]}}